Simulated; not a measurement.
{"formula": "C7H13NO8", "space_group": "P2_1", "property": "Bader charges", "method": {"name": "r²SCAN+rVV10, with Bader's analysis of the density", "program": "our DFT code", "known_error": "In our tests on over 100 crystals, our DFT code's and VASP's mean charges of an element differed by 0.01 e in the median, and by about 0.3 e at most, in perchlorates, where our DFT code's match a calculation with all the electrons."}, "notes": ["Sites are numbered by element in the order of the structure's list, and are given only where an element's atoms differ by 0.05 e or more.", "A Bader charge is not an oxidation state: in a salt it's usually smaller, and in an alloy it also counts how the atoms share the space.", "Our own script averages the atoms' charges, and gives any maximum of the density on a bond between two like atoms of a non-metal or metalloid to those atoms.", "The remaining notes are on the crystal's structure and ground state.", "The gap in r²SCAN+rVV10 is typically 20 to 30% too narrow, by our tests."], "values": {"mean_charges_e": {"C": 0.93, "H": 0.35, "O": -1.24, "N": -1.17}, "charges_of_unlike_sites_e": {"C1": -0.03, "C2": 0.32, "C3": 1.71, "C4": 1.74, "C5": 0.54, "C6": 0.54, "C7": 1.7, "H1": 0.04, "H2": 0.54, "H3": 0.05, "H4": 0.08, "H5": 0.1, "H6": 0.51, "H7": 0.1, "H8": 0.06, "H9": 0.65, "H10": 0.49, "H11": 0.66, "H12": 0.66, "H13": 0.62, "O1": -1.24, "O2": -1.28, "O3": -1.25, "O4": -1.23, "O5": -1.26, "O6": -1.21, "O7": -1.26, "O8": -1.18}, "mean_basin_volumes_Å3": {"C": 6.2, "H": 3.9, "O": 16.5, "N": 12.2}}, "structure": {"cell": {"a": 4.975, "b": 13.384, "c": 7.439, "beta": 99.38}, "sites": [["C", "2a", 0.0346, 0, 0.0768], ["C", "2a", 0.0803, 0.0776, 0.9355], ["C", "2a", 0.1192, 0.0296, 0.7565], ["C", "2a", 0.2757, 0.3154, 0.7104], ["C", "2a", 0.3327, 0.2265, 0.4317], ["C", "2a", 0.3457, 0.3308, 0.5208], ["C", "2a", 0.4329, 0.234, 0.2509], ["H", "2a", 0.0247, 0.0359, 0.2075], ["H", "2a", 0.0938, 0.7142, 0.1578], ["H", "2a", 0.1568, 0.4608, 0.9681], ["H", "2a", 0.1179, 0.2034, 0.4059], ["H", "2a", 0.1996, 0.9457, 0.0962], ["H", "2a", 0.2277, 0.6653, -0.0181], ["H", "2a", 0.1879, 0.3775, 0.4439], ["H", "2a", 0.2627, 0.1213, 0.9844], ["H", "2a", 0.2492, 0.8446, 0.4062], ["H", "2a", 0.3062, 0.6186, 0.1943], ["H", "2a", 0.3656, 0.9448, 0.6543], ["H", "2a", 0.3694, 0.3019, 0.0104], ["H", "2a", 0.3737, 0.6288, 0.5156], ["O", "2a", 0.0475, 0.5357, 0.3822], ["O", "2a", 0.0295, 0.2976, 0.7171], ["O", "2a", 0.2881, 0.2929, 0.1353], ["O", "2a", 0.3497, 0.9798, 0.7729], ["O", "2a", 0.3666, 0.6858, 0.7762], ["O", "2a", 0.4038, 0.8796, 0.4814], ["O", "2a", 0.4647, 0.3162, 0.8455], ["O", "2a", 0.5117, 0.6576, 0.4528], ["N", "2a", 0.1528, 0.6479, 0.1]], "relaxed_in": "r²SCAN+rVV10", "starting_structure": "a measured one from the Crystallography Open Database"}, "ground_state": {"method": "r²SCAN+rVV10", "program": "our DFT code", "energy_above_hull_meV_per_atom": 135, "magnetic_order": "none"}, "notes_on_the_results": {"notes": ["The basins leave out 3% of the cell, where the density is under 0.001 electrons per bohr³.", "The remaining notes are on the crystal's structure and ground state.", "Its volume ends 6% smaller than in the measured structure from which it began. The calculation leaves out thermal and zero-point expansion."]}, "run_times": {"this_property": ["Our DFT code, r²SCAN+rVV10 single point with Bader charges (58 atoms, 80 k-points): 34 s on 16 vCPUs (Intel Xeon)."]}}